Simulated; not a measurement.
{"formula": "MnFeAs", "space_group": "P-62m", "property": "magnetocrystalline anisotropy and orbital moments", "method": {"name": "r²SCAN with spin–orbit coupling, in the projected form, by second variation, summed by tetrahedra, without the spins' canting", "program": "dft", "known_error": "On 20 ferromagnetic metals in our tests, given their measured structures and orders, it had the measured easy direction for 16 and the anisotropy constant within a factor of two for 10, but another order can reverse its sign. r²SCAN has no unique form for spins that can tilt. On 60 random magnets with small cells, in the DFT code but with smearing, older PAW data and coarser k-meshes, the spin–orbit part in its multicollinear form, which we trust less, differed from the projected form's by a median of 21%, and had the other sign for 6."}, "notes": ["These values belong to the calculated collinear order, which may well not be the real one, and another order would have others.", "The anisotropy is for 0 K, and includes the dipolar energy. We haven't tested the orbital moments against measurements.", "An element's sites are numbered as they come in the structure.", "The remaining notes are on the crystal's structure and ground state.", "A real form can lie above another if it is made at high pressure or temperature. DFT can also misrank two forms, as r²SCAN puts rutile above anatase, and hcp Co above bcc.", "r²SCAN puts the magnetic metals Cr, Fe and Co too low in energy beside many of their compounds, so one that has been made can seem unstable, most of all where that element is among its competing phases.", "r²SCAN can give a metal moments that are too large, or that the real one lacks, and can choose the wrong order.", "r²SCAN's large moments on Mn made several metals' volumes over 5% too large in our tests."], "caution": "The crystal's structure or ground state is in some doubt; see the notes after the results.", "values": {"anisotropy_constant_MJ_per_m3": 0.042, "anisotropy_energy_meV_per_magnetic_atom": 0.0056, "easy_axis": "c", "hard_axis": "[120]", "direction_is_clear_of_the_k_point_error": true, "orbital_moments_μB": {"spins along c": {"Mn": 0.02, "Fe": 0.063, "As1": 0.003}, "spins along a": {"Mn": 0.021, "Fe": 0.068, "As1": 0.0}}}, "structure": {"cell": {"a": 6.273, "c": 3.738}, "sites": [["Mn", "3f", 0.4062, 0, 0], ["Fe", "3g", 0.7568, 0, 0.5], ["As", "1a", 0, 0, 0], ["As", "2d", "1/3", "2/3", 0.5]], "relaxed_in": "r²SCAN", "starting_structure": "a measured one from the Crystallography Open Database"}, "ground_state": {"method": "r²SCAN", "program": "dft", "energy_above_hull_meV_per_atom": 91, "magnetic_order": "antiferromagnetic"}, "notes_on_the_results": {"notes": ["In the calculated order, spins are parallel out to 2.64 Å, and opposed in 2/3 of the Fe–Mn pairs at 2.89 Å and in none at 2.90 Å. The real crystal's pattern can be another.", "Spin–orbit coupling is added to the collinear state by second variation. In r²SCAN the spin moments within atomic spheres are Mn ±3.75 and ±3.71; Fe ±2.55 and ±2.46; As1 ±0.06 μB. The magnetic atoms are taken to be those of Mn and Fe.", "The easiest direction is c. Spins along a cost 0.0056 meV per magnetic atom more, and along [120], the hardest, 0.1191. The barrier between the first two is K = 0.042 MJ/m³, to within about 0.015 from the k-points and how they are summed. The order has less symmetry than the crystal, and this is for the domain whose spins are reversed by the shortest step along [110] and kept by that along a.", "In meV per magnetic atom, the energy along a less that along c is made of −0.0112 from spin–orbit coupling in second variation with smearing, +0.0039 from removing the smearing and +0.0129 from the dipolar fields between the atoms (without a sample's shape). Half the change in each element's spin–orbit energy is Mn +0.0130, Fe −0.0150, As −0.0084. That splits what two elements cause together equally between them, and would add up to the first part if second order were exact.", "Orbital moments are means over a site's atoms, projected on orthogonalised (Löwdin) atomic orbitals, in second variation, and positive where parallel to the atom's spin.", "The dipolar part is summed over the spin density of the run without spin–orbit coupling. It leaves out each atom's field on itself, taking an atom to be all the points that lie nearest to it. With touching spheres as the atoms, it would be +0.0130 meV per magnetic atom, in place of +0.0129.", "In its projected form, r²SCAN sees the spin density only along the direction that is being tested, so a tilt of the spins away from that direction has no exchange field. Symmetry lets the spins cant when they lie along some of these directions. The projected form leaves out the energy of that canting, which can exceed the whole anisotropy, and reverse its sign.", "The finest k-mesh has 1,296 points. The directions' energies are summed on it by tetrahedra, which have no smearing but converge more slowly with the k-mesh. The density, the spin and orbital moments and the elements' shares have a Gaussian smearing of 0.1 eV. The PAW data and the cutoff, of 561 eV, are the defaults of the DFT code.", "The remaining notes are on the crystal's structure and ground state.", "Its volume ends 6% larger than in the measured structure from which it began, which is beyond the usual error.", "Another structure of this formula, one from the Materials Project in space group P4/nmm, lies 84 meV per atom below the crystal.", "A non-collinear magnetic order, of which none was calculated, is likely to be lower.", "In its magnetic order, a distortion strains the crystal by up to 1.0% and shifts atoms by up to 0.10 Å, which is averaged out in the structure that is given."]}, "run_times": {"this_property": ["r²SCAN single point (18 atoms, 162 k-points, spin-polarised): 36 s on 8 vCPUs (Intel Xeon).", "NumPy and SciPy, dipolar sum over the spin density: 6 s on 8 vCPUs (Intel Xeon).", "r²SCAN single point with force-theorem magnetic anisotropy, continued from the converged state (18 atoms, 162 k-points, 1,296-point k-mesh for the non-self-consistent bands, spin-polarised): 10 min on 8 vCPUs (Intel Xeon).", "Together these used 89 vCPU-minutes."]}}